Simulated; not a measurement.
{"formula": "Y6Cu2In", "space_group": "Immm", "property": "electric field gradients and quadrupole couplings", "method": {"name": "r²SCAN", "program": "dft", "known_error": "In our tests on 74 crystals, none a known magnet or with a U, 83 quadrupole couplings lay typically 10% from the measured ones, but small ones can be far off, and in four salts with nearly degenerate d orbitals Fe's Mössbauer splittings were mostly 1.6 to 3 times too large."}, "notes": ["The gradients are for atoms at rest. Vzz is the tensor's principal value of largest size. A coupling is the size of eQVzz/h, for the isotope's tabulated quadrupole moment Q (Stone, IAEA, INDC(NDS)-0833, 2021). A site's number counts its element's sites in the structure's order.", "Spin–orbit coupling is left out, which can move the gradients at and beside In. In our tests it moved some heavy elements' by next to nothing, and Bi's in Bi₂Se₃ by over half.", "The gradients are those of the magnetic state, whose order, uneven filling of the orbitals or slight distortion can give a site a gradient or an asymmetry that the structure's symmetry forbids. Where it makes a site's atoms differ, the largest is given. An NQR line leaves out the hyperfine field of that order, which would split it."], "caution": "Some of these results are doubtful; see the notes after them.", "values": {"sites": {"Y1": {"Vzz_1e21_V_per_m2": -4.64, "asymmetry": 0.75}, "Y2": {"Vzz_1e21_V_per_m2": 1.4, "asymmetry": 0.24}, "Y3": {"Vzz_1e21_V_per_m2": -7.31, "asymmetry": 0.08}, "Cu1": {"Vzz_1e21_V_per_m2": 3.86, "asymmetry": 0.83, "Vzz_axis": "along c", "isotope": "63Cu", "quadrupole_coupling_size_MHz": 20.5, "highest_NQR_line_MHz": 11.4}, "Cu2": {"Vzz_1e21_V_per_m2": -6.06, "asymmetry": 0.44, "Vzz_axis": "along b", "isotope": "63Cu", "quadrupole_coupling_size_MHz": 32.2, "highest_NQR_line_MHz": 16.6}, "In1": {"Vzz_1e21_V_per_m2": 3.26, "asymmetry": 0.85, "isotope": "115In", "quadrupole_coupling_size_MHz": 60.8, "highest_NQR_line_MHz": 9.53}, "In2": {"Vzz_1e21_V_per_m2": -3.63, "asymmetry": 0.32, "isotope": "115In", "quadrupole_coupling_size_MHz": 67.7, "highest_NQR_line_MHz": 11.2}}}, "structure": {"cell": {"a": 9.462, "b": 9.921, "c": 10.245}, "sites": [["Y", "8l", 0, 0.302, 0.2357], ["Y", "8m", 0.1931, 0, 0.1765], ["Y", "8n", 0.2856, 0.3165, 0], ["Cu", "4g", 0, 0.1534, 0], ["Cu", "4i", 0, 0, 0.3814], ["In", "2b", 0, 0.5, 0.5], ["In", "2d", 0.5, 0, 0.5]], "relaxed_in": "r²SCAN", "starting_structure": "a calculated one from the Alexandria database"}, "ground_state": {"method": "r²SCAN", "program": "dft", "energy_above_hull_meV_per_atom": 11, "magnetic_order": "ferromagnetic", "kind_of_order_is_decided_in_this_method": false}, "notes_on_the_results": {"notes": ["By Löwdin's projections, Cu1's d orbitals hold 9.68 electrons, and dxy + dx²−y² − (dxz + dyz)/2 − dz² is +0.02, with z along the axis of Vzz; Cu2's d orbitals hold 9.68 electrons, and dxy + dx²−y² − (dxz + dyz)/2 − dz² is −0.01, with z along the axis of Vzz. These counts move charge from anions to cations, so they compare only between sites with like neighbours, and to about 0.03 electron. A positive imbalance makes Vzz more positive, but uneven p orbitals, which aren't counted, often outweigh it.", "At Y1, Y2, Y3, In1 and In2, a coarser mesh of k-points may change the gradient by up to a quarter, or by 0.04 × 10²¹ V/m² where it is small.", "Where the asymmetry is near 1, Vzz's sign and axis say little.", "The remaining notes are on the crystal's structure and ground state.", "DFT often gives a metal weak moments that the real one lacks, so this one's may not be real."]}, "run_times": {"this_property": ["r²SCAN single point with electric field gradients, 2 runs (18 atoms, spin-polarised): 73 s (192 k-points) and 2.7 min (500 k-points) on 16 vCPUs (AMD EPYC).", "r²SCAN single point (18 atoms, 192 k-points, spin-polarised): 1.7 min on 16 vCPUs (AMD EPYC).", "Together these used 90 vCPU-minutes."]}}